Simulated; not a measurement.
{"formula": "PbAl(OH)2F3", "space_group": "P-1", "property": "one free layer's structure and bands, and the energy to peel it off the crystal", "method": {"name": "r²SCAN+rVV10, with HSE06 for the gap that is marked so", "program": "dft", "known_error": "In our tests its exfoliation energies lay within the wide scatter of measurements for three crystals and 35% under the one measurement for a fourth, the gaps of 11 monolayers were on average a fifth narrower than tunnelling spectra give on a substrate (which itself narrows them), and the ionisation energies of three dichalcogenides were within 0.15 eV of the usual values on a substrate, so that with the narrow gaps their affinities came out 0.4 to 0.6 eV too large, while wide-gap BN's ionisation energy was 1.5 eV too small. Those tests were all without HSE06."}, "notes": ["Energies are for each Å² that the layer has in the crystal.", "The layers touch through hydrogen atoms and may be held by hydrogen bonds, which hold none of the crystals in our tests.", "Here k is in the reciprocal vectors of the layer's cell.", "The layer's other figures leave out spin–orbit coupling.", "The shortest contact between the crystal's layers is H–F.", "The layer was relaxed with about 14 Å of vacuum between its images, keeping its symmetry, and wasn't tested for distortions or unstable vibrations. Its cell is converged to about 0.3% by its stress, with any steps made between relaxations in fixed cells.", "The space group and the ground state are the bulk crystal's, as are the sizes of the errors in the later notes, though their warnings about the method hold for the layer too.", "The remaining notes are on the crystal's structure and ground state.", "The gap in r²SCAN+rVV10 is typically 20 to 30% too narrow, by our tests.", "With spin–orbit coupling a gap in r²SCAN+rVV10 is usually too narrow, so it needn't be nearer the real one than the gap without."], "caution": "Some of these results are doubtful; see the notes after them.", "values": {"exfoliation_energy_meV_per_Å2": 56.5, "exfoliation_energy_meV_per_atom": 127, "exfoliation_energy_without_relaxing_the_layer_meV_per_Å2": 69.7, "layer_band_gap_eV": 5.25, "layer_gap_is_direct": null, "layer_least_direct_gap_eV": 5.28, "layer_least_direct_gap_at": "k = (0.5, 0)", "layer_band_gap_hse06_eV": 6.0, "layer_band_gap_with_spin_orbit_eV": 4.95, "layer_ionisation_energy_eV": 7.83, "layer_electron_affinity_eV": 2.58, "layer_magnetic_order": "none", "layer_thickness_between_outermost_nuclei_Å": 4.18, "layer_strain_when_freed_percent": {"least": -3.6, "greatest": -1.6}, "layer_spacing_in_the_crystal_Å": 4.79, "shortest_contact_between_layers_Å": 1.67}, "structure": {"free_layer": {"layer_group_in_its_standard_setting": "p-1", "cell": {"a": 5.945, "b": 6.629, "gamma": 103.59}, "columns": ["element", "x", "y", "height_Å"], "atoms": [["Pb", 0.7405, 0.8267, -1.049], ["Pb", 0.2595, 0.1733, 1.049], ["Al", 0.8462, 0.3385, -0.864], ["Al", 0.1538, 0.6615, 0.864], ["O", 0.1353, 0.8703, -0.487], ["O", 0.1702, 0.4504, -0.458], ["O", 0.8298, 0.5496, 0.458], ["O", 0.8647, 0.1297, 0.487], ["H", 0.2288, 0.8895, -1.284], ["H", 0.2707, 0.4621, -1.222], ["H", 0.7293, 0.5379, 1.222], ["H", 0.7712, 0.1105, 1.284], ["F", 0.8486, 0.5309, -2.092], ["F", 0.9169, 0.1596, -2.011], ["F", 0.5409, 0.2378, -0.919], ["F", 0.4591, 0.7622, 0.919], ["F", 0.0831, 0.8404, 2.011], ["F", 0.1514, 0.4691, 2.092]], "relaxed_in": "r²SCAN+rVV10"}, "bulk_crystal": {"cell": {"a": 5.047, "b": 6.154, "c": 6.784, "alpha": 104.53, "beta": 90.45, "gamma": 107.56}, "sites": [["Pb", "2i", 0.2034, 0.3164, 0.1913], ["Al", "2i", 0.1622, 0.1884, 0.6726], ["O", "2i", 0.0975, 0.8573, 0.5501], ["O", "2i", 0.0996, 0.8962, 0.1417], ["H", "2i", 0.2668, 0.8116, 0.5286], ["H", "2i", 0.2735, 0.8576, 0.1434], ["F", "2i", 0.2016, 0.4966, 0.773], ["F", "2i", 0.4233, 0.2002, 0.8625], ["F", "2i", 0.4388, 0.259, 0.5071]], "relaxed_in": "r²SCAN+rVV10", "starting_structure": "a measured one from the Crystallography Open Database"}}, "ground_state": {"method": "r²SCAN+rVV10", "program": "dft", "energy_above_hull_meV_per_atom": 0, "magnetic_order": "none"}, "notes_on_the_results": {"notes": ["The layer's gap comes out indirect, with its valence top at a point near k = (0.4, −0.57) and its conduction bottom at k = (0.5, 0), but by under 0.1 eV, too little for the method to settle.", "In HSE06, by the DFT code, at the same positions and without spin–orbit coupling, the layer's gap is 6.00 eV, direct or nearly so. The crystal's gap in HSE06 is 5.93 eV.", "In the DFT code's r²SCAN+rVV10, the layer's gap is 4.95 eV with spin–orbit coupling and 5.25 eV without."]}, "run_times": {"this_property": ["r²SCAN+rVV10 single point, 14 runs (18 atoms): from 6 s (16 k-points, cell with vacuum) to 9 s (96 k-points) on 16 vCPUs (AMD EPYC), summing to 1.7 min.", "r²SCAN+rVV10 single point (18 atoms, 12 k-points, cell with vacuum): 16 s on 4 vCPUs (AMD EPYC).", "r²SCAN+rVV10 relaxation in a fixed cell, 11 runs (18 atoms): from 9 s to 19 s (both of those: 96 k-points, 7 steps) on 16 vCPUs (AMD EPYC), summing to 2.5 min.", "r²SCAN+rVV10 single point with band energies, 6 runs (18 atoms, 16 k-points, cell with vacuum): from 11 s (bands at 15 k-points) to 22 s (bands at 77 k-points) on 16 vCPUs (AMD EPYC), summing to 95 s.", "HSE06 single point with band energies (18 atoms, 12 k-points, bands at 2 k-points, cell with vacuum): 19 s on 32 vCPUs (AMD EPYC).", "HSE06 single point with band energies (18 atoms, 36 k-points, bands at 3 k-points): 15 s on 16 vCPUs (AMD EPYC).", "r²SCAN+rVV10+SOC single point with band energies, 2 runs (18 atoms, 12 k-points, cell with vacuum): 17 s (bands at 16 k-points) and 19 s (with a search for the band edges over many further k-points) on 16 vCPUs (AMD EPYC).", "Together these used 2.0 vCPU-hours."]}}